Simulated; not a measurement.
{"formula": "KAgZrF6", "space_group": "P312", "property": "relaxed structure and formation energy", "method": {"name": "r²SCAN", "program": "dft", "known_error": "On oxides and halides in our tests, it missed measured formation enthalpies by 0.07 eV per atom and volumes by 1% on average. Its competing phases and elements may have used any of our builds. Put on one zero, their energies agreed within 0.13 meV per atom in nine of ten, but about one magnetic run in fifty ended in another state."}, "notes": ["A learned potential took the relaxation's first steps, and DFT finished it. No distortion of lower symmetry was looked for, except any that an order of spins or orbitals brings, so the crystal may be unstable against one.", "The hull is built from a list of measured and predicted phases of these elements, in the same method. Most of those were relaxed by a learned potential and then loosely by DFT, which in a few left the potential's cell as it was.", "In our tests the cohesive energies of 22 transition metals missed by 0.4 eV per atom on average, and a compound carries its elements' errors in proportion.", "The formation energy is relative to bcc K, fcc Ag, ω-Zr (lower in r²SCAN than its usual form) and F₂ molecules.", "Our list of phases has no other structure of this formula, so none was compared.", "r²SCAN puts Cu's and Ag's filled d levels too high, so such a compound's gap is typically 1 to 2 eV too narrow, and can close."], "structure": {"cell": {"a": 6.058, "c": 5.215}, "sites": [["K", "1a", 0, 0, 0], ["Ag", "1d", "1/3", "2/3", 0.5], ["Zr", "1f", "2/3", "1/3", 0.5], ["F", "6l", 0.3923, 0.0544, 0.7163]], "relaxed_in": "r²SCAN", "before_relaxation": {"source": "a calculated one from the Alexandria database", "space_group": "P312", "cell": {"a": 6.162, "c": 5.309}, "sites": [["K", "1a", 0, 0, 0], ["Ag", "1d", "1/3", "2/3", 0.5], ["Zr", "1f", "2/3", "1/3", 0.5], ["F", "6l", 0.3927, 0.0553, 0.7154]]}}, "values": {"formation_energy_eV_per_atom": -3.189, "energy_above_hull_meV_per_atom": 58, "cohesive_energy_eV_per_atom": 4.82, "band_gap_eV": 3.87, "gap_is_direct": false, "least_direct_gap_eV": 3.9, "density_g_per_cm3": 3.53, "volume_Å3_per_atom": 18.42, "magnetic_order": "none", "dimensions_of_bonding": 3, "is_polar": false, "nearest_neighbours_Å": {"Zr–F": 2.02, "Ag–F": 2.47, "K–F": 2.68}, "neighbours": {"K": "6 F at 2.68 Å [KF₆ octahedron, angles 79 to 97°]", "Ag": "6 F at 2.47 Å", "Zr": "6 F at 2.02 Å [ZrF₆ octahedron]", "F": "1 Zr at 2.02 Å, 1 Ag at 2.47 Å and 1 K at 2.68 Å"}, "shortest_distances_of_other_pairs_Å": {"Ag–Zr": 3.5}, "lowest_mixture_of_other_formulas": [{"formula": "KZrF5", "space_group": "P-1", "share_of_atoms": 0.778, "formation_energy_eV_per_atom": -3.844, "structure_is_from": "the Materials Project"}, {"formula": "AgF", "space_group": "P6_3/mmc", "share_of_atoms": 0.222, "formation_energy_eV_per_atom": -1.159, "structure_is_from": "our own calculations"}], "energy_above_that_mixture_meV_per_atom": 58}, "notes_on_the_results": {"notes": ["Through its 6 F, Ag shares edges with 3 Zr. Through its 6 F, Zr shares edges with 3 Ag. That count leaves out K.", "The AgF in the mixture lies 20 meV per atom below a measured form, which is in space group Fm-3m (COD 9008598).", "No moments survive from a start with parallel spins.", "The band gap is indirect, from A to Γ. The least direct gap lies at Γ."]}, "run_times": {"relaxation_and_ground_state": ["The learned potential PET-MAD, first guess at the structure, which DFT may not use (9 atoms): 17 s on 4 vCPUs (AMD EPYC).", "r²SCAN single point, 2 runs (9 atoms): 13 s (80 k-points, spin-polarised) and 16 s (252 k-points) on 4 vCPUs (Intel Xeon).", "r²SCAN relaxation (9 atoms, 80 k-points, 7 steps): 18 s on 4 vCPUs (Intel Xeon).", "r²SCAN single point with band energies, 2 runs (9 atoms, 80 k-points): 9 s (bands at 7 k-points) and 20 s (bands at 67 k-points) on 4 vCPUs (Intel Xeon).", "Together these used 6.2 vCPU-minutes."]}}